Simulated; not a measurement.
{"formula": "MnGeO3", "space_group": "Pbca", "property": "sound speeds, the Debye temperature, and rough estimates of the thermal conductivity", "method": {"name": "Christoffel's equation for sound, starting from the crystal as relaxed in revPBE", "program": "dft", "run_in": "revPBE", "by_quantity": ["Debye temperature, longitudinal speed of sound, transverse speed of sound: revPBE, from the elastic constants"], "in_general": "The elastic constants, from strained cells in the ground state's own method, give the speeds and the Debye temperature. Cahill's model gives the conductivity of a glass, and Slack's formula a rough one for the crystal, with no scattering calculated and the anharmonicity guessed from Poisson's ratio. In our test on 51 measured crystals, with r²SCAN's elastic constants, Slack's was typically off by a factor of 2.6, either way. The ground state's own program gives the stresses. Our own scripts fit the elastic constants to them, and apply the published formulas."}, "values": {"longitudinal_sound_speed_of_a_polycrystal_in_km/s": 4.48, "shear_sound_speed_of_a_polycrystal_in_km/s": 2.63, "Debye_mean_of_the_sound_speeds_in_km/s": 2.91, "highest_sound_speed_in_any_direction_in_km/s": 4.84, "lowest_sound_speed_in_any_direction_in_km/s": 2.39, "acoustic_impedance_of_a_polycrystal_in_MRayl": 19.8, "Debye_temperature_from_the_elastic_constants_in_K": 366, "least_lattice_thermal_conductivity_at_300_K_by_Cahill's_model_in_W/(m_K)": 0.89, "lattice_thermal_conductivity_at_300_K_by_Slack's_formula_in_W/(m_K)": 1.1}, "structure": {"cell": {"a": 5.602, "b": 19.68, "c": 9.588}, "sites": [["Mn", "8c", 0.1162, 0.1234, 0.144], ["Mn", "8c", 0.1227, 0.1244, 0.5007], ["Ge", "8c", 0.0729, 0.7277, 0.6607], ["Ge", "8c", 0.2104, 0.0263, 0.835], ["O", "8c", 0.0601, 0.6821, 0.1634], ["O", "8c", 0.0762, 0.6876, 0.4961], ["O", "8c", 0.0978, 0.5528, 0.6916], ["O", "8c", 0.187, 0.5693, 0.9845], ["O", "8c", 0.1433, 0.1934, 0.7201], ["O", "8c", 0.2104, 0.5646, 0.3383]], "relaxed_in": "revPBE", "starting_structure": "a calculated one from the Materials Project"}, "notes_on_the_results": {"notes": ["Sound, from the elastic constants by the DFT code's revPBE: in a polycrystal 4.48 km/s lengthwise and 2.63 in shear, from a bulk modulus of 47.6 GPa, a shear modulus of 30.6 GPa and a density of 4.41 g/cm³. Its acoustic impedance is 19.8 MRayl.", "The three waves' speeds in km/s are 4.77, 2.67 and 2.52 along a; 4.84, 2.69 and 2.52 along b; 3.93, 2.69 and 2.67 along c. Over all directions they range from 2.39 to 4.84.", "Debye temperature: 366 K, from a mean speed of 2.91 km/s, which is over the single crystal's directions and weights the slowest waves most.", "Cahill's model gives 0.89 W/(m K) at 300 K for the conductivity that its lattice would have as a glass, which is roughly the least that it could have.", "Slack's formula gives 1.1 W/(m K) at 300 K, for 80 atoms in the primitive cell and a Grüneisen parameter of 1.43, which is only guessed from Poisson's ratio, 0.24. No scattering of phonons was calculated."]}, "run_times": {"this_calculation": ["revPBE relaxation in a fixed cell for the elastic constants, 7 runs (80 atoms, 60 k-points, spin-polarised): from 5.0 min (2 steps) to 47 min (5 steps) on 16 vCPUs, summing to 2.8 h.", "revPBE single point for the elastic constants (80 atoms, 60 k-points, spin-polarised): 3.4 min on 16 vCPUs (Intel Xeon).", "Together these used 45 vCPU-hours."]}}